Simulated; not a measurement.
{"formula": "CdP4", "space_group": "P2_1/c", "property": "relaxed structure and ground state", "method": {"name": "r²SCAN+D3", "program": "dft", "in_general": "The crystal is relaxed with density functional theory in a plane-wave PAW code, using r²SCAN+D3, with spin. That is r²SCAN, a meta-GGA functional, with the D3(BJ) correction for dispersion forces. DFT starts from a learned potential's guess (PET-MAD or PET-OMat) where that lies near the starting structure, and from the starting structure too where the guess goes far. A few collinear magnetic orders are tried wherever a moment survives, and the relaxation keeps the starting symmetry unless such an order lowers it. All this is at 0 K, for perfectly ordered crystals, without zero-point energy, spin–orbit coupling or a Hubbard U. D3 adds an attraction between pairs of atoms, whose strength goes by their elements and their numbers of neighbours. It is used with Becke–Johnson damping and without its three-body term. D4 has one, but its pair terms differ too, since they depend on charges and have other fitted numbers. In the binding between layers, chains or molecules, that difference outweighed the triples in about half of 38 crystals that we compared. For some elements the pairs' strength can change abruptly with the number of neighbours, which put steps of up to 75 meV per atom in the energies of their measured crystals as we scaled the cells. Such steps turned up with Cr, Mn, Fe, Co, Ni, Ge, Mo, Tc, Ru, Pd, In, Sn, W, Re, Tl and Pb, though seldom with some of them."}, "values": {"volume_Å3_per_atom": 20.27, "density_g_per_cm3": 3.87, "formation_energy_eV_per_atom": -0.142, "band_gap_eV": 0.53, "least_direct_gap_eV": 0.71, "magnetic_order": "none"}, "structure": {"cell": {"a": 5.247, "b": 5.139, "c": 7.618, "beta": 99.42}, "sites": [["Cd", "2a", 0, 0, 0], ["P", "4e", 0.261, 0.2091, 0.7524], ["P", "4e", 0.3983, 0.6038, 0.0996]], "relaxed_in": "r²SCAN+D3", "starting_structure": "a measured one from the Crystallography Open Database", "before_relaxation": {"space_group": "P2_1/c", "cell": {"a": 5.27, "b": 5.19, "c": 7.66, "beta": 99.47}, "sites": [["Cd", "2a", 0, 0, 0], ["P", "4e", 0.259, 0.205, 0.75], ["P", "4e", 0.398, 0.603, 0.097]]}}, "measured": ["Measured at an unlisted temperature: a = 5.270 Å, b = 5.190 Å, c = 7.660 Å and β = 99.47° (Krebs et al., Zeitschrift für anorganische und allgemeine Chemie 285, 15, 1956; COD 1537549). The relaxed volume is 1.9% smaller. In the measured cell, the relaxed fractional coordinates put every atom within 0.03 Å of its measured place."], "notes_on_the_results": {"notes": ["Relaxed CdP₄: space group P2_1/c, 10 atoms in the primitive cell, 20.27 Å³ per atom, 3.87 g/cm³", "Neighbours: Cd has 6 P (2 at 2.64, 2 at 2.73 and 2 at 2.93 Å) [CdP₆ octahedron, uneven bonds, angles 87 to 93°]. P1 has 2 P at 2.18 Å (107° apart) and 2 Cd at 2.64 and 2.73 Å. P2 has 3 P (2 at 2.18 and 1 at 2.26 Å) and 1 Cd at 2.93 Å.", "Formation energy: −0.142 eV per atom, from hcp Cd (space group P6_3/mmc) and black P (space group Cmce; measured enthalpies usually start from red P or else from white P, which lies higher).", "Magnetism: no moments survive from a start with parallel spins.", "Band gap (r²SCAN+D3): 0.53 eV, indirect, from Γ to a point near k = (0.12, 0, −0.2). At their nearest, the two edges' k-points lie 0.20 Å⁻¹ apart. The least direct gap is 0.71 eV, at a point near k = (0.04, 0, −0.01). Here k is in the reciprocal axes of the conventional cell."]}, "run_times": {"this_calculation": ["r²SCAN+D3 single point, 3 runs (10 atoms): from 14 s (200 k-points) to 23 s (192 k-points) on 4 vCPUs, summing to 54 s.", "r²SCAN+D3 relaxation (10 atoms, 90 k-points, 8 steps): 11 s on 16 vCPUs (AMD EPYC).", "r²SCAN+D3 single point with band energies (10 atoms, 120 k-points, bands at 199 k-points): 7 s on 16 vCPUs (AMD EPYC).", "r²SCAN+D3 single point with band energies, 3 runs (10 atoms, 120 k-points): from 7 s (bands at 15 k-points) to 13 s (bands at 20 k-points) on 4 vCPUs, summing to 32 s.", "s-dftd3, D3 dispersion energies at several volumes (10 atoms): 1 s on 4 vCPUs (AMD EPYC).", "Together these used 11 vCPU-minutes."]}}